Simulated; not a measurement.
{"series": "Ions by the loss of X from NbX4, in the gas", "what_changes": "the ligand X", "about": "These values are gathered from the members' own records, and the series may have further members that aren't given here. A pair of members is compared in the methods that have both. The methods disagree on it if two put it in opposite orders, each by more than any stated margin, and it's otherwise too close to tell if one is within that margin. Signs are counted likewise. A percentage is null where the mean size is within the margin. Agreement between methods doesn't show that they're right.", "quantities": [{"quantity": "the threshold at 0 K of dissociative attachment, with the electron on what is lost, in eV", "methods_and_checks": ["A threshold is the least energy that an electron has to bring for the parts at rest, with no barrier or resonance calculated, and a negative one means that the step gives out energy. Single points in PySCF, in a triple-zeta basis with diffuse functions (quadruple zeta for CCSD(T)), on ωB97X-D3(BJ) structures, with a shared spin–orbit shift and, unless the value is vertical, zero-point energy. A member may never have been made. Each ion has the lowest form that any start reached. Other isomers weren't searched for, and may lie lower. Thresholds of attachment aren't checked against measurements."], "members": [{"member": "e⁻ + NbH4 → NbH3 + H⁻ (X = H)", "note": "NbH3 keeps 1 imaginary mode, of up to 93i cm⁻¹, which pushing the atoms that way didn't remove.", "ωB97M-V": 1.97, "PBE0-D3(BJ)": 2.04, "r²SCAN-D4": 2.02, "B2GP-PLYP-D3(BJ)": 2.19, "CCSD(T)": 2.07}, {"member": "e⁻ + NbMe4 → NbMe3 + CH3⁻ (X = Me)", "ωB97M-V": 2.86, "PBE0-D3(BJ)": 2.9, "r²SCAN-D4": 2.86, "B2GP-PLYP-D3(BJ)": 2.93, "CCSD(T)": 2.83}, {"member": "e⁻ + NbF4 → NbF3 + F⁻ (X = F)", "note": "The singlet of NbF3 lies too close to its triplet to be sure of its spin.", "ωB97M-V": 2.35, "PBE0-D3(BJ)": 2.38, "r²SCAN-D4": 2.54, "B2GP-PLYP-D3(BJ)": 2.35, "CCSD(T)": 2.36}, {"member": "e⁻ + NbCl4 → NbCl3 + Cl⁻ (X = Cl)", "ωB97M-V": 0.47, "PBE0-D3(BJ)": 0.6, "r²SCAN-D4": 0.68, "B2GP-PLYP-D3(BJ)": 0.68, "CCSD(T)": 0.57}, {"member": "e⁻ + NbBr4 → NbBr3 + Br⁻ (X = Br)", "ωB97M-V": 0.09, "PBE0-D3(BJ)": 0.26, "r²SCAN-D4": 0.32, "B2GP-PLYP-D3(BJ)": 0.43, "CCSD(T)": 0.21}, {"member": "e⁻ + NbI4 → NbI3 + I⁻ (X = I)", "ωB97M-V": -0.34, "PBE0-D3(BJ)": -0.11, "r²SCAN-D4": -0.11, "B2GP-PLYP-D3(BJ)": 0.22, "CCSD(T)": -0.16}, {"member": "e⁻ + Nb(NH2)4 → Nb(NH2)3 + NH2⁻ (X = NH2, amido)", "ωB97M-V": 3.3, "PBE0-D3(BJ)": 3.33, "r²SCAN-D4": 3.28, "B2GP-PLYP-D3(BJ)": 3.35, "CCSD(T)": 3.25}, {"member": "e⁻ + Nb(NMe2)4 → Nb(NMe2)3 + NMe2⁻ (X = NMe2, dimethylamido)", "ωB97M-V": 3.11, "PBE0-D3(BJ)": 3.05, "r²SCAN-D4": 2.93, "B2GP-PLYP-D3(BJ)": 3.24}, {"member": "e⁻ + Nb(OH)4 → Nb(OH)3 + OH⁻ (X = OH, hydroxo)", "note": "The methods disagree on the spin of Nb(OH)3: the triplet is lower in PBE0-D3(BJ) and r²SCAN-D4, by up to 0.15 eV. The relaxed Nb(OH)3 is taken as the singlet in every method.", "ωB97M-V": 2.69, "PBE0-D3(BJ)": 3.0, "r²SCAN-D4": 3.12, "B2GP-PLYP-D3(BJ)": 2.73, "CCSD(T)": 2.62}, {"member": "e⁻ + Nb(OEt)4 → Nb(OEt)3 + OEt⁻ (X = OEt, ethoxo)", "ωB97M-V": 2.19, "PBE0-D3(BJ)": 2.38, "r²SCAN-D4": 2.44, "B2GP-PLYP-D3(BJ)": 2.27}, {"member": "e⁻ + Nb(SH)4 → Nb(SH)3 + SH⁻ (X = SH, sulfanyl)", "ωB97M-V": 1.13, "PBE0-D3(BJ)": 1.29, "r²SCAN-D4": 1.31, "B2GP-PLYP-D3(BJ)": 1.44, "CCSD(T)": 1.24}], "agreement": {"margin": 0.05, "all methods": {"on_each_member's_sign": {"agree": 10, "disagree": 1}, "on_each_pair's_order": {"agree": 52, "disagree": 2, "too_close_to_tell": 1}}, "PBE0-D3(BJ) against ωB97M-V": {"on_each_member's_sign": {"agree": 11, "disagree": 0}, "on_each_pair's_order": {"agree": 52, "disagree": 1, "too_close_to_tell": 2}, "mean_difference": 0.118, "mean_absolute_difference_as_percent_of_the_mean_size": 6.9, "mean_absolute_difference_in_changes_between_members_as_percent_of_their_mean_size": 8.5}, "r²SCAN-D4 against ωB97M-V": {"on_each_member's_sign": {"agree": 11, "disagree": 0}, "on_each_pair's_order": {"agree": 53, "disagree": 2}, "mean_difference": 0.143, "mean_absolute_difference_as_percent_of_the_mean_size": 9.6, "mean_absolute_difference_in_changes_between_members_as_percent_of_their_mean_size": 12.7}, "B2GP-PLYP-D3(BJ) against ωB97M-V": {"on_each_member's_sign": {"agree": 10, "disagree": 1}, "on_each_pair's_order": {"agree": 55, "disagree": 0}, "mean_difference": 0.183, "mean_absolute_difference_as_percent_of_the_mean_size": 9.8, "mean_absolute_difference_in_changes_between_members_as_percent_of_their_mean_size": 12.7}, "CCSD(T) against ωB97M-V": {"on_each_member's_sign": {"agree": 9, "disagree": 0}, "on_each_pair's_order": {"agree": 36, "disagree": 0}, "mean_difference": 0.0522, "mean_absolute_difference_as_percent_of_the_mean_size": 5.1, "mean_absolute_difference_in_changes_between_members_as_percent_of_their_mean_size": 6.6}}}, {"quantity": "the threshold at 0 K of dissociative ionisation, in eV", "methods_and_checks": ["A threshold is the least energy that an electron has to bring for the parts at rest, with no barrier or resonance calculated, and a negative one means that the step gives out energy. Single points in PySCF, in a triple-zeta basis with diffuse functions (quadruple zeta for CCSD(T)), on ωB97X-D3(BJ) structures, with a shared spin–orbit shift and, unless the value is vertical, zero-point energy. A member may never have been made. Each ion has the lowest form that any start reached. Other isomers weren't searched for, and may lie lower. The check that follows covers only the members that are marked as within it. On 16 measured thresholds of dissociative ionisation (of halomethanes, three hydrides and three carbonyls), ωB97M-V is off by a mean of 0.25 eV (2.1%), which passes the limit of 3% that was set beforehand, as do its trends."], "members": [{"member": "e⁻ + NbH4 → NbH3⁺ + H + 2 e⁻ (X = H)", "ωB97M-V": 10.74, "PBE0-D3(BJ)": 10.69, "r²SCAN-D4": 10.81, "B2GP-PLYP-D3(BJ)": 10.7, "CCSD(T)": 10.78}, {"member": "e⁻ + NbMe4 → NbMe3⁺ + CH3 + 2 e⁻ (X = Me)", "ωB97M-V": 9.32, "PBE0-D3(BJ)": 9.19, "r²SCAN-D4": 9.0, "B2GP-PLYP-D3(BJ)": 9.21, "CCSD(T)": 9.32}, {"member": "e⁻ + NbF4 → NbF3⁺ + F + 2 e⁻ (X = F)", "ωB97M-V": 14.02, "PBE0-D3(BJ)": 13.94, "r²SCAN-D4": 14.01, "B2GP-PLYP-D3(BJ)": 13.99, "CCSD(T)": 14.03}, {"member": "e⁻ + NbCl4 → NbCl3⁺ + Cl + 2 e⁻ (X = Cl)", "ωB97M-V": 12.16, "PBE0-D3(BJ)": 12.13, "r²SCAN-D4": 12.11, "B2GP-PLYP-D3(BJ)": 12.09, "CCSD(T)": 12.08}, {"member": "e⁻ + NbBr4 → NbBr3⁺ + Br + 2 e⁻ (X = Br)", "ωB97M-V": 11.23, "PBE0-D3(BJ)": 11.27, "r²SCAN-D4": 11.25, "B2GP-PLYP-D3(BJ)": 11.25, "CCSD(T)": 11.19}, {"member": "e⁻ + NbI4 → NbI3⁺ + I + 2 e⁻ (X = I)", "note": "The spin–orbit shift, which is only rough for a transition metal's ions, is 0.32 eV for this value.", "ωB97M-V": 10.25, "PBE0-D3(BJ)": 10.3, "r²SCAN-D4": 10.2, "B2GP-PLYP-D3(BJ)": 10.28, "CCSD(T)": 10.11}, {"member": "e⁻ + Nb(NH2)4 → Nb(NH2)3⁺ + NH2 + 2 e⁻ (X = NH2, amido)", "ωB97M-V": 9.76, "PBE0-D3(BJ)": 9.6, "r²SCAN-D4": 9.44, "B2GP-PLYP-D3(BJ)": 9.67, "CCSD(T)": 9.72}, {"member": "e⁻ + Nb(NMe2)4 → Nb(NMe2)3⁺ + NMe2 + 2 e⁻ (X = NMe2, dimethylamido)", "ωB97M-V": 8.69, "PBE0-D3(BJ)": 8.52, "r²SCAN-D4": 8.29, "B2GP-PLYP-D3(BJ)": 8.58}, {"member": "e⁻ + Nb(OH)4 → Nb(OH)3⁺ + OH + 2 e⁻ (X = OH, hydroxo)", "ωB97M-V": 10.77, "PBE0-D3(BJ)": 10.7, "r²SCAN-D4": 10.73, "B2GP-PLYP-D3(BJ)": 10.71, "CCSD(T)": 10.76}, {"member": "e⁻ + Nb(OEt)4 → Nb(OEt)3⁺ + OEt + 2 e⁻ (X = OEt, ethoxo)", "note": "OEt keeps 1 imaginary mode, of up to 64i cm⁻¹, which pushing the atoms that way didn't remove.", "ωB97M-V": 9.38, "PBE0-D3(BJ)": 9.22, "r²SCAN-D4": 9.18, "B2GP-PLYP-D3(BJ)": 9.3}, {"member": "e⁻ + Nb(SH)4 → Nb(SH)3⁺ + SH + 2 e⁻ (X = SH, sulfanyl)", "ωB97M-V": 10.85, "PBE0-D3(BJ)": 10.85, "r²SCAN-D4": 10.79, "B2GP-PLYP-D3(BJ)": 10.84, "CCSD(T)": 10.85}], "agreement": {"margin": 0.05, "all methods": {"on_each_member's_sign": {"agree": 11, "disagree": 0}, "on_each_pair's_order": {"agree": 52, "disagree": 0, "too_close_to_tell": 3}}, "PBE0-D3(BJ) against ωB97M-V": {"on_each_member's_sign": {"agree": 11, "disagree": 0}, "on_each_pair's_order": {"agree": 53, "disagree": 0, "too_close_to_tell": 2}, "mean_difference": -0.0691, "mean_absolute_difference_as_percent_of_the_mean_size": 0.8, "mean_absolute_difference_in_changes_between_members_as_percent_of_their_mean_size": 5.6}, "r²SCAN-D4 against ωB97M-V": {"on_each_member's_sign": {"agree": 11, "disagree": 0}, "on_each_pair's_order": {"agree": 53, "disagree": 0, "too_close_to_tell": 2}, "mean_difference": -0.124, "mean_absolute_difference_as_percent_of_the_mean_size": 1.3, "mean_absolute_difference_in_changes_between_members_as_percent_of_their_mean_size": 10.7}, "B2GP-PLYP-D3(BJ) against ωB97M-V": {"on_each_member's_sign": {"agree": 11, "disagree": 0}, "on_each_pair's_order": {"agree": 54, "disagree": 0, "too_close_to_tell": 1}, "mean_difference": -0.05, "mean_absolute_difference_as_percent_of_the_mean_size": 0.6, "mean_absolute_difference_in_changes_between_members_as_percent_of_their_mean_size": 3.4}, "CCSD(T) against ωB97M-V": {"on_each_member's_sign": {"agree": 9, "disagree": 0}, "on_each_pair's_order": {"agree": 35, "disagree": 0, "too_close_to_tell": 1}, "mean_difference": -0.0289, "mean_absolute_difference_as_percent_of_the_mean_size": 0.4, "mean_absolute_difference_in_changes_between_members_as_percent_of_their_mean_size": 4.0}}}, {"quantity": "the threshold at 0 K of dissociative attachment, with the electron on what remains, in eV", "methods_and_checks": ["A threshold is the least energy that an electron has to bring for the parts at rest, with no barrier or resonance calculated, and a negative one means that the step gives out energy. Single points in PySCF, in a triple-zeta basis with diffuse functions (quadruple zeta for CCSD(T)), on ωB97X-D3(BJ) structures, with a shared spin–orbit shift and, unless the value is vertical, zero-point energy. A member may never have been made. Each ion has the lowest form that any start reached. Other isomers weren't searched for, and may lie lower. Thresholds of attachment aren't checked against measurements."], "members": [{"member": "e⁻ + NbH4 → NbH3⁻ + H (X = H)", "ωB97M-V": 1.41, "PBE0-D3(BJ)": 1.24, "r²SCAN-D4": 1.25, "B2GP-PLYP-D3(BJ)": 1.43, "CCSD(T)": 1.4}, {"member": "e⁻ + NbMe4 → NbMe3⁻ + CH3 (X = Me)", "ωB97M-V": 2.21, "PBE0-D3(BJ)": 2.11, "r²SCAN-D4": 1.98, "B2GP-PLYP-D3(BJ)": 2.22, "CCSD(T)": 2.12}, {"member": "e⁻ + NbF4 → NbF3⁻ + F (X = F)", "note": "The methods disagree on the spin of NbF3⁻: the quartet is lower in PBE0-D3(BJ) and r²SCAN-D4, by up to 0.12 eV. The relaxed NbF3⁻ is taken as the doublet in every method.", "ωB97M-V": 4.63, "PBE0-D3(BJ)": 4.68, "r²SCAN-D4": 4.92, "B2GP-PLYP-D3(BJ)": 4.64, "CCSD(T)": 4.57}, {"member": "e⁻ + NbCl4 → NbCl3⁻ + Cl (X = Cl)", "ωB97M-V": 1.89, "PBE0-D3(BJ)": 2.01, "r²SCAN-D4": 2.23, "B2GP-PLYP-D3(BJ)": 2.13, "CCSD(T)": 1.98}, {"member": "e⁻ + NbBr4 → NbBr3⁻ + Br (X = Br)", "ωB97M-V": 0.94, "PBE0-D3(BJ)": 1.23, "r²SCAN-D4": 1.46, "B2GP-PLYP-D3(BJ)": 1.46, "CCSD(T)": 1.15}, {"member": "e⁻ + NbI4 → NbI3⁻ + I (X = I)", "note": "ωB97M-V is 0.37 eV from CCSD(T) for this value, so the main value is unsure. CCSD(T) is unsure, since its triples move it by 0.64 eV for this value.", "ωB97M-V": -0.11, "PBE0-D3(BJ)": 0.32, "r²SCAN-D4": 0.45, "B2GP-PLYP-D3(BJ)": 0.74, "CCSD(T)": 0.27}, {"member": "e⁻ + Nb(NH2)4 → Nb(NH2)3⁻ + NH2 (X = NH2, amido)", "note": "The doublet of Nb(NH2)3⁻ lies too close to its quartet to be sure of its spin.", "ωB97M-V": 3.83, "PBE0-D3(BJ)": 3.7, "r²SCAN-D4": 3.68, "B2GP-PLYP-D3(BJ)": 3.86, "CCSD(T)": 3.75}, {"member": "e⁻ + Nb(NMe2)4 → Nb(NMe2)3⁻ + NMe2 (X = NMe2, dimethylamido)", "note": "The doublet of Nb(NMe2)3⁻ lies too close to its quartet to be sure of its spin.", "ωB97M-V": 3.36, "PBE0-D3(BJ)": 3.18, "r²SCAN-D4": 3.1, "B2GP-PLYP-D3(BJ)": 3.57}, {"member": "e⁻ + Nb(OH)4 → Nb(OH)3⁻ + OH (X = OH, hydroxo)", "note": "In the reference determinant of CCSD(T), Nb(OH)3⁻ is a mixture of spins (⟨S²⟩ is 0.91, against 0.75 for a pure doublet), which makes CCSD(T) and B2GP-PLYP-D3(BJ) less sure.", "ωB97M-V": 4.11, "PBE0-D3(BJ)": 4.09, "r²SCAN-D4": 4.17, "B2GP-PLYP-D3(BJ)": 4.22, "CCSD(T)": 3.98}, {"member": "e⁻ + Nb(OEt)4 → Nb(OEt)3⁻ + OEt (X = OEt, ethoxo)", "note": "In the reference determinant of B2GP-PLYP-D3(BJ), Nb(OEt)3⁻ is a mixture of spins (⟨S²⟩ is 1.25, against 0.75 for a pure doublet), which makes B2GP-PLYP-D3(BJ) less sure. OEt keeps 1 imaginary mode, of up to 64i cm⁻¹, which pushing the atoms that way didn't remove.", "ωB97M-V": 3.74, "PBE0-D3(BJ)": 3.73, "r²SCAN-D4": 3.75, "B2GP-PLYP-D3(BJ)": 4.03}, {"member": "e⁻ + Nb(SH)4 → Nb(SH)3⁻ (rearranged) + SH (X = SH, sulfanyl)", "note": "Nb(SH)3⁻ has 1 stretched or broken S–H bond (3.14 Å) and 1 new Nb–H contact at a bonding distance (1.78 Å). So this value isn't comparable with an intact ion's.", "ωB97M-V": 0.28, "PBE0-D3(BJ)": 0.47, "r²SCAN-D4": 0.41, "B2GP-PLYP-D3(BJ)": 0.33, "CCSD(T)": 0.17}], "agreement": {"margin": 0.05, "all methods": {"on_each_member's_sign": {"agree": 10, "disagree": 1}, "on_each_pair's_order": {"agree": 51, "disagree": 4}}, "PBE0-D3(BJ) against ωB97M-V": {"on_each_member's_sign": {"agree": 10, "disagree": 1}, "on_each_pair's_order": {"agree": 53, "disagree": 0, "too_close_to_tell": 2}, "mean_difference": 0.0427, "mean_absolute_difference_as_percent_of_the_mean_size": 6.4, "mean_absolute_difference_in_changes_between_members_as_percent_of_their_mean_size": 11.8}, "r²SCAN-D4 against ωB97M-V": {"on_each_member's_sign": {"agree": 10, "disagree": 1}, "on_each_pair's_order": {"agree": 51, "disagree": 3, "too_close_to_tell": 1}, "mean_difference": 0.101, "mean_absolute_difference_as_percent_of_the_mean_size": 10.2, "mean_absolute_difference_in_changes_between_members_as_percent_of_their_mean_size": 17.8}, "B2GP-PLYP-D3(BJ) against ωB97M-V": {"on_each_member's_sign": {"agree": 10, "disagree": 1}, "on_each_pair's_order": {"agree": 52, "disagree": 2, "too_close_to_tell": 1}, "mean_difference": 0.213, "mean_absolute_difference_as_percent_of_the_mean_size": 8.8, "mean_absolute_difference_in_changes_between_members_as_percent_of_their_mean_size": 14.2}, "CCSD(T) against ωB97M-V": {"on_each_member's_sign": {"agree": 8, "disagree": 1}, "on_each_pair's_order": {"agree": 35, "disagree": 1}, "mean_difference": 0.0222, "mean_absolute_difference_as_percent_of_the_mean_size": 6.0, "mean_absolute_difference_in_changes_between_members_as_percent_of_their_mean_size": 9.3}}}]}